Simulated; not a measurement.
{"formula": "C3H5N3O4S", "space_group": "P-1", "property": "Bader charges", "method": {"name": "r²SCAN+rVV10, with Bader's analysis of the density", "program": "our DFT code", "known_error": "In our tests on over 100 crystals, our DFT code's and VASP's mean charges of an element differed by 0.01 e in the median, and by about 0.3 e at most, in perchlorates, where our DFT code's match a calculation with all the electrons."}, "notes": ["Sites are numbered by element in the order of the structure's list, and are given only where an element's atoms differ by 0.05 e or more.", "A Bader charge is not an oxidation state: in a salt it's usually smaller, and in an alloy it also counts how the atoms share the space.", "Our own script averages the atoms' charges, and gives any maximum of the density on a bond between two like atoms of a non-metal or metalloid to those atoms.", "The remaining notes are on the crystal's structure and ground state.", "In a crystal of molecules, the gap in r²SCAN+rVV10 was typically 35 to 45% narrower than by G₀W₀ in our tests."], "structure": {"cell": {"a": 5.323, "b": 7.758, "c": 8.489, "alpha": 106.24, "beta": 100.96, "gamma": 103.7}, "sites": [["C", "2i", 0.0417, 0.1102, 0.3321], ["C", "2i", 0.2822, 0.7364, 0.2739], ["C", "2i", 0.4095, 0.2598, 0.2952], ["H", "2i", 0.2334, 0.7782, 0.3955], ["H", "2i", 0.2718, 0.5881, 0.2302], ["H", "2i", 0.2834, 0.6342, 0.7915], ["H", "2i", 0.3141, 0.4837, 0.5996], ["H", "2i", 0.4781, 0.8245, 0.2784], ["O", "2i", 0.0885, 0.7097, 0.9574], ["O", "2i", 0.1552, 0.9358, 0.6194], ["O", "2i", 0.2289, 0.3164, 0.8655], ["O", "2i", 0.3299, 0.0954, 0.1625], ["N", "2i", 0.0788, 0.9964, 0.1769], ["N", "2i", 0.2528, 0.2725, 0.3983], ["N", "2i", 0.3745, 0.6115, 0.6964], ["S", "2i", 0.0349, 0.7605, 0.1212]], "relaxed_in": "r²SCAN+rVV10", "starting_structure": "a measured one from the Crystallography Open Database"}, "values": {"mean_charges_e": {"C": 1.17, "H": 0.3, "O": -1.18, "N": -1.1, "S": 3.05}, "charges_of_unlike_sites_e": {"C1": 1.89, "C2": -0.25, "C3": 1.87, "H1": 0.15, "H2": 0.12, "H3": 0.52, "H4": 0.53, "H5": 0.17, "O1": -1.38, "O2": -1.24, "O3": -1.36, "O4": -0.76, "N1": -0.71, "N2": -1.26, "N3": -1.34}, "mean_basin_volumes_Å3": {"C": 6.7, "H": 4.2, "O": 16.4, "N": 14.4, "S": 5.7}}, "ground_state": {"method": "r²SCAN+rVV10", "program": "our DFT code", "energy_above_hull_meV_per_atom": 290, "magnetic_order": "none"}, "notes_on_the_results": {"notes": ["The remaining notes are on the crystal's structure and ground state.", "Its volume ends 6% smaller than in the measured structure from which it began. The calculation leaves out thermal and zero-point expansion."]}, "run_times": {"this_property": ["Our DFT code, r²SCAN+rVV10 single point with Bader charges (32 atoms, 140 k-points): 20 s on 16 vCPUs (AMD EPYC)."]}}